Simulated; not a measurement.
{"formula": "BaCO3", "space_group": "Pnma", "property": "relaxed structure and ground state", "method": {"name": "revPBE+D3", "program": "dft", "in_general": "The crystal is relaxed with density functional theory in a plane-wave PAW code, using revPBE+D3, with spin. That is revPBE, a GGA functional, with the D3(BJ) correction for dispersion forces. DFT starts from a learned potential's guess (PET-MAD or PET-OMat) where that lies near the starting structure, and from the starting structure too where the guess goes far. A few collinear magnetic orders are tried wherever a moment survives, and the relaxation keeps the starting symmetry unless such an order lowers it. All this is at 0 K, for perfectly ordered crystals, without zero-point energy, spin–orbit coupling or a Hubbard U."}, "structure": {"cell": {"a": 6.449, "b": 5.368, "c": 8.965}, "sites": [["Ba", "4c", 0.2453, 0.25, 0.0837], ["C", "4c", 0.0829, 0.25, 0.7431], ["O", "4c", 0.0906, 0.25, 0.5982], ["O", "8d", 0.0832, 0.0402, 0.8159]], "relaxed_in": "revPBE+D3", "starting_structure": "a measured one from the Crystallography Open Database", "before_relaxation": {"space_group": "Pnma", "cell": {"a": 6.434, "b": 5.315, "c": 8.904}, "sites": [["Ba", "4c", 0.2456, 0.25, 0.0836], ["C", "4c", 0.0783, 0.25, 0.7444], ["O", "4c", 0.0894, 0.25, 0.5989], ["O", "8d", 0.082, 0.0399, 0.8168]]}}, "values": {"volume_Å3_per_atom": 15.52, "density_g_per_cm3": 4.22, "formation_energy_eV_per_atom": -2.284, "band_gap_eV": 4.6, "least_direct_gap_eV": 4.6, "magnetic_order": "none"}, "measured": ["Measured at an unlisted temperature: a = 6.434 Å, b = 5.315 Å and c = 8.904 Å (Antao and Hassan, The Canadian Mineralogist, 2009; COD 9013804). The relaxed volume is 1.9% larger. In the measured cell, the relaxed fractional coordinates put every atom within 0.04 Å of its measured place."], "notes_on_the_results": {"notes": ["Relaxed BaCO₃: space group Pnma, 20 atoms in the primitive cell, 15.52 Å³ per atom, 4.22 g/cm³", "Neighbours: Ba has 9 O at 2.76 to 2.89 Å. C has 3 O at 1.30 Å. O1 has 1 C at 1.30 Å and 3 Ba (1 at 2.76 and 2 at 2.89 Å). O2 has 1 C at 1.30 Å and 3 Ba (1 at 2.78, 1 at 2.83 and 1 at 2.85 Å). The shortest Ba–C distance is 3.23 Å.", "Formation energy: −2.284 eV per atom, from bcc Ba (space group Im-3m), graphite (space group P6_3/mmc) and O₂ molecules.", "Magnetism: no moments survive from a start with parallel spins.", "Band gap (revPBE+D3): 4.60 eV, direct, at Γ."]}, "run_times": {"this_calculation": ["revPBE+D3 single point, 2 runs (20 atoms): 11 s (36 k-points, spin-polarised) and 13 s (120 k-points) on 4 vCPUs (AMD EPYC).", "revPBE+D3 relaxation (20 atoms, 36 k-points, 7 steps): 23 s on 4 vCPUs (Intel Xeon).", "revPBE+D3 single point with band energies (20 atoms, 36 k-points, bands at 73 k-points): 12 s on 16 vCPUs (Intel Xeon).", "revPBE+D3 single point with band energies (20 atoms, 36 k-points, bands at 11 k-points): 8 s on 4 vCPUs (AMD EPYC).", "s-dftd3, D3 dispersion energies at several volumes (20 atoms): 1 s on 4 vCPUs (Intel Xeon).", "Together these used 6.9 vCPU-minutes."]}}